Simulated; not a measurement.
{"material": "amorphous Y₅₃Lu₂₇Hf₂₀ oxide", "nominal_atomic_percent": {"Hf": 7.69, "Lu": 10.38, "O": 61.54, "Y": 20.38}, "how_its_cells_were_made": "The learned potential PET-MAD-S 1.6 cooled 6 melts of about 100 atoms (starting temperature 4200 to 4500 K) at 93 to 290 K/ps, with its pressure corrected to DFT's, to 45% of their starting temperature, and then to 300 K in a few ps. VASP, in r²SCAN+rVV10 without spin, then relaxed each glass's atoms and volume at 0 K. Springs kept the hot anions from pairing. So fast a quench leaves more disorder than a real glass has, and the composition may really crystallise or unmix.", "cell": "Number 4 of 6. One cell's values scatter about the glass's.", "atoms_in_the_cell": {"Hf": 8, "Lu": 10, "O": 61, "Y": 20}, "structure": {"method": "A learned potential's quench, last relaxed in r²SCAN+rVV10 by our DFT code.", "cubic_cell_side_angstrom": 11.075, "positions_angstrom": {"Hf": [[3.5, 7.64, 2.7], [7.09, 2.96, 0.66], [5.71, 0.93, 6.13], [7.45, 0.29, 2.67], [6.63, 8.74, 4.31], [2.93, 5.91, 8.01], [10.5, 10.27, 8.22], [1.73, 0.39, 0.21]], "Lu": [[0.42, 8.13, 5.75], [1.02, 3.13, 9.85], [4.98, 3.36, 8.25], [4.07, 2.48, 0.5], [9.11, 8.37, 2.4], [3.24, 5.62, 0.34], [8.86, 8.26, 10.39], [0.24, 3.92, 6.05], [9.88, 0.81, 5.45], [6.05, 9.06, 0.5]], "O": [[8.23, 10.02, 1.14], [1.95, 6.52, 9.81], [0.3, 1.89, 0.61], [10.83, 8.57, 9.32], [5.62, 10.76, 10.48], [9.78, 2.9, 4.66], [7.78, 4.29, 2.1], [5.94, 9.84, 2.56], [5.71, 4.54, 4.12], [2.83, 1.55, 9.98], [7.0, 7.76, 6.06], [2.65, 10.58, 4.6], [5.97, 10.6, 7.65], [8.76, 6.45, 9.35], [3.95, 4.53, 6.54], [7.82, 7.15, 3.59], [7.2, 1.22, 4.57], [0.29, 1.86, 6.66], [0.23, 0.49, 9.5], [8.64, 1.71, 1.9], [1.49, 4.39, 7.98], [7.71, 4.8, 5.7], [4.78, 7.25, 1.0], [5.26, 4.28, 0.97], [10.75, 8.31, 3.67], [5.92, 1.56, 1.88], [4.24, 5.17, 9.47], [5.07, 7.44, 4.04], [6.73, 8.32, 9.57], [6.48, 4.99, 8.06], [0.33, 10.17, 1.04], [2.36, 3.78, 0.27], [8.26, 9.9, 3.9], [2.26, 7.87, 4.34], [4.1, 1.51, 7.38], [4.32, 1.73, 4.76], [8.83, 10.94, 7.14], [10.24, 7.44, 0.76], [8.78, 10.27, 9.52], [9.68, 8.05, 6.96], [11.04, 0.59, 3.68], [8.39, 2.07, 10.3], [2.85, 1.16, 1.73], [6.73, 2.23, 7.39], [2.59, 9.89, 10.4], [7.58, 4.53, 10.57], [1.92, 7.05, 1.52], [5.7, 2.42, 10.09], [5.36, 10.12, 5.16], [3.09, 9.51, 2.14], [1.47, 3.71, 4.19], [3.35, 5.51, 2.86], [4.38, 7.15, 7.24], [10.7, 4.67, 2.13], [10.43, 4.43, 9.95], [7.53, 7.19, 0.85], [1.59, 7.16, 7.18], [9.85, 4.96, 7.22], [11.03, 6.0, 5.1], [2.85, 10.08, 7.36], [0.28, 10.27, 6.34]], "Y": [[1.01, 5.85, 3.22], [6.15, 5.83, 2.36], [3.97, 10.88, 9.0], [9.68, 0.53, 0.17], [8.43, 4.06, 8.56], [8.96, 6.44, 5.57], [7.07, 0.77, 9.16], [3.69, 3.83, 4.39], [4.19, 0.12, 3.16], [9.36, 5.37, 0.59], [10.91, 6.3, 8.57], [6.31, 6.17, 9.9], [5.78, 5.8, 6.06], [0.01, 2.61, 2.77], [3.64, 8.74, 5.95], [2.16, 0.74, 6.26], [7.58, 9.07, 7.64], [7.68, 3.37, 4.14], [1.09, 9.91, 3.19], [1.2, 8.3, 10.98]]}}, "density": {"method": "The volume that VASP's r²SCAN+rVV10 gave after the learned potential's quench.", "known_error": "It was 4% from the measured density (root mean square) in 45 oxide glasses and dense films.", "g_per_cm3": 7.25}, "thermal_conductivity": {"method": "Calculated by the harmonic theory of Allen and Feldman, in r²SCAN+rVV10 without spin, by our plane-wave PAW DFT code. That relaxed the cell's atoms again at its volume, to 0.003 eV/Å, and found its force constants by perturbation theory, at 500 eV and Γ. They were interpolated to 4×4×4 wavevectors, with the long-ranged forces of the Born charges. A mode's diffusivity sums its couplings to the others by the heat flux, and we gave that sum's delta function a Gaussian's standard deviation of 1 meV, which is four spacings of the lower half of the modes. The modes have Bose–Einstein statistics, and the structure is frozen at every temperature. Anharmonicity, the long free paths of sound waves, any electrons' heat and a film's interfaces are left out.", "known_error": "It usually reads low, and it failed its check on films. For about 55 bulk oxide glasses at room temperature, it gave a median 0.8 of the measured value, and 0.65 to 1.1 for eight in ten. About a quarter of those were measured as diffusivities, which we multiplied by our own heat capacities. For 19 oxide and nitride films the median was 0.8 too, but that range was 0.5 to 1.6, and it predicted the changes between one laboratory's films no better than assuming none. In–Zn and In–Ga–Zn oxides read 0.45 to 0.75, and no oxide of Hf or Zr could be checked. Other temperatures are nearly unchecked, and the cold values can be much lower still, as Si₃N₄'s was at 100 K.", "at_300_k_w_per_m_k": 0.825, "along_x_y_and_z_at_300_k_w_per_m_k": [0.843, 0.821, 0.812], "by_temperature_w_per_m_k": {"100 K": 0.437, "150 K": 0.592, "200 K": 0.701, "250 K": 0.775, "300 K": 0.825, "400 K": 0.885, "500 K": 0.917, "600 K": 0.936}}, "dielectric_response": {"method": "Perturbation theory in r²SCAN+rVV10 by our DFT code, on a shifted 2×2×2 mesh, with the ions' part from the harmonic modes at Γ. One soft mode can dominate that part in a cell.", "known_error": "These weren't themselves checked against measurements. In 356 oxide cells both constants were a median 2% above those of a method in VASP, whose static constant erred by about 25% against measured oxides. That one was 1.6 to 1.8 times too high for five of nine films with much La or Zr, and only 0.4 to 0.6 of the four highest measured constants, those of Nb₂O₅, SrTa₂O₆, LaLuO₃ and a bismuth borate.", "electronic_dielectric_constant": 4.06, "static_dielectric_constant": 20.0, "mean_born_charges_e": {"Hf": 4.78, "Lu": 3.62, "O": -2.45, "Y": 3.76}}, "notes_on_the_results": {"remarks": ["1 of the 6 melts showed Bragg peaks at first, and ended amorphous only when cooled again, faster."]}, "run_times": ["r²SCAN+rVV10 relaxation, perturbation theory with a field and Allen–Feldman sums in our DFT code (99 atoms): 838 s on 16 vCPUs (AMD EPYC)."]}